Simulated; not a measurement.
{"formula": "Hg2ZnTe3", "space_group": "Cc", "property": "band gap under pressure", "method": {"name": "r²SCAN+rVV10, from cells of slightly less and more volume with the shape and atoms relaxed, at 0 K", "program": "dft", "known_error": "In our tests of r²SCAN on nine mostly stiff crystals without moments, the gap's dE/d ln V was on average 1.0 eV from the measured one and its dE/dP 7 meV per GPa, though a soft crystal's error per GPa can be many times that."}, "notes": ["The remaining notes are on the crystal's structure and ground state.", "With spin–orbit coupling a gap in r²SCAN+rVV10 is usually too narrow, so it needn't be nearer the real one than the gap without."], "caution": "Some of these results are doubtful; see the notes after them.", "values": {"gap_slope_with_pressure_meV_per_GPa": 69.3, "gap_slope_with_log_volume_eV": -3.19, "least_direct_gap_slope_with_log_volume_eV": -3.19, "hydrostatic_bulk_modulus_GPa": 46.1}, "structure": {"cell": {"a": 7.79, "b": 13.539, "c": 7.785, "beta": 109.25}, "sites": [["Hg", "4a", 0, 0.0847, 0], ["Hg", "4a", 0.0037, 0.2551, 0.4996], ["Zn", "4a", 0.0009, 0.42, 0.9984], ["Te", "4a", 0.1163, 0.4261, 0.3588], ["Te", "4a", 0.1212, 0.2603, 0.8824], ["Te", "4a", 0.1428, 0.0846, 0.3833]], "relaxed_in": "r²SCAN+rVV10", "starting_structure": "a calculated one from the Alexandria database"}, "ground_state": {"method": "r²SCAN+rVV10", "program": "dft", "energy_above_hull_meV_per_atom": 5, "band_gap_eV": 0.21, "band_gap_with_spin_orbit_eV": 0.0, "magnetic_order": "none"}, "notes_on_the_results": {"notes": ["With 1% less and more volume (steps of 0.01 in ln V), and the shape and atoms relaxed, the pressure changes by +0.47 and −0.45 GPa, which is a bulk modulus of 46.1 GPa. Each 1% of volume changes a by 0.34%, b by 0.33% and c by 0.34%, and the angles too.", "The r²SCAN+rVV10 gap changes by +32 meV when squeezed and by −32 meV when stretched, so dE/d ln V is −3.19 eV and dE/dP is 69.3 meV per GPa.", "The gap stays direct, so the least direct gap has nearly the same slope.", "Spin–orbit coupling closes the gap in r²SCAN+rVV10, so these values, which leave it out, may be far off.", "The remaining notes are on the crystal's structure and ground state.", "In r²SCAN+rVV10, a gap as narrow as this crystal's is often half the real one, or less."]}, "run_times": {"this_property": ["r²SCAN+rVV10 relaxation in a fixed cell, 7 runs (12 atoms, 108 k-points): from 16 s (1 step) to 55 s (5 steps) on 16 vCPUs (AMD EPYC), summing to 4.2 min.", "r²SCAN+rVV10 single point with band energies, 3 runs (12 atoms, 4×4×4 k-mesh, bands at 94 k-points): 24 to 30 s each on 16 vCPUs (AMD EPYC), summing to 80 s.", "Together these used 89 vCPU-minutes."]}}